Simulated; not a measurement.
{"formula": "CaAg2Sn2", "space_group": "C2/m", "property": "Bader charges", "method": {"name": "r²SCAN, with Bader's analysis of the density", "program": "our DFT code", "known_error": "In our tests on over 100 crystals, our DFT code's and VASP's mean charges of an element differed by 0.01 e in the median, and by about 0.3 e at most, in perchlorates, where our DFT code's match a calculation with all the electrons."}, "notes": ["A Bader charge is not an oxidation state: in a salt it's usually smaller, and in an alloy it also counts how the atoms share the space.", "Our own script averages the atoms' charges, and gives any maximum of the density on a bond between two like atoms of a non-metal or metalloid to those atoms.", "Electrons between the atoms, as in an electride, count as an atom's unless the density has a maximum there.", "The values leave out spin–orbit coupling.", "The remaining notes are on the crystal's structure and ground state.", "r²SCAN puts grey tin, the reference for Sn, about 0.1 eV per atom too far below white tin, the metal (against the real difference in Mehl et al., arXiv:2010.07168). So a metal's formation energy can be about 0.1 eV too high for each Sn atom, as our fit to measured intermetallics also finds, with a wide scatter. That changes its energy above the hull only where elemental Sn is a competing phase."], "values": {"mean_charges_e": {"Ca": 1.44, "Ag": -0.34, "Sn": -0.38}, "mean_basin_volumes_Å3": {"Ca": 16.2, "Ag": 23.3, "Sn": 29.8}}, "structure": {"cell": {"a": 12.749, "b": 4.525, "c": 4.531, "beta": 110.46}, "sites": [["Ca", "2a", 0, 0, 0], ["Ag", "4i", 0.2503, 0, 0.7569], ["Sn", "4i", 0.3843, 0, 0.3884]], "relaxed_in": "r²SCAN", "starting_structure": "a guess, made by putting other elements into another crystal's structure, and relaxing or resizing it with learned potentials"}, "ground_state": {"method": "r²SCAN", "program": "our DFT code", "energy_above_hull_meV_per_atom": 40, "magnetic_order": "none"}, "notes_on_the_results": {"notes": ["The remaining notes are on the crystal's structure and ground state.", "The crystal's structure is within 0.1 Å of space group I4/mmm."]}, "run_times": {"this_property": ["Our DFT code, r²SCAN single point with Bader charges (5 atoms, 880 k-points): 34 s on 4 vCPUs (AMD EPYC)."]}}